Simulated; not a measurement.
{"formula": "Ga2AlN3", "space_group": "Imm2", "property": "electric field gradients and quadrupole couplings", "method": {"name": "r²SCAN", "program": "dft", "known_error": "In our tests on 74 crystals, 83 quadrupole couplings of various elements lay typically 10% from the measured ones, and within 25% four times in five, though small ones can be far off."}, "notes": ["The gradients are for atoms at rest. Vzz is the tensor's principal value of largest size. A coupling is the size of eQVzz/h, for the isotope's tabulated quadrupole moment Q (Stone, IAEA, INDC(NDS)-0833, 2021). A site's number counts its element's sites in the structure's order.", "The remaining notes are on the crystal's structure and ground state.", "The gap in r²SCAN is typically 20 to 30% too narrow, by our tests."], "caution": "Some of these results are doubtful; see the notes after them.", "values": {"sites": {"Ga": {"Vzz_1e21_V_per_m2": -0.35, "asymmetry": 0.63, "isotope": "69Ga", "quadrupole_coupling_size_MHz": 1.46, "highest_NQR_line_MHz": 0.779}, "Al": {"Vzz_1e21_V_per_m2": 0.26, "asymmetry": 0.06, "Vzz_axis": "along c", "isotope": "27Al", "quadrupole_coupling_size_MHz": 0.935, "highest_NQR_line_MHz": 0.28}, "N1": {"Vzz_1e21_V_per_m2": 1.85, "asymmetry": 0.94, "isotope": "14N", "quadrupole_coupling_size_MHz": 0.916, "highest_NQR_line_MHz": 0.902}, "N2": {"Vzz_1e21_V_per_m2": -1.92, "asymmetry": 0.17, "isotope": "14N", "quadrupole_coupling_size_MHz": 0.949, "highest_NQR_line_MHz": 0.752}}}, "structure": {"cell": {"a": 3.151, "b": 9.452, "c": 4.451}, "sites": [["Ga", "4d", 0, 0.3341, 0], ["Al", "2a", 0, 0, 0.0011], ["N", "2b", 0, 0.5, 0.7377], ["N", "4d", 0, 0.1627, 0.7565]], "relaxed_in": "r²SCAN", "starting_structure": "a calculated one from the Alexandria database"}, "ground_state": {"method": "r²SCAN", "program": "dft", "energy_above_hull_meV_per_atom": 13, "magnetic_order": "none"}, "notes_on_the_results": {"notes": ["By Löwdin's projections, Al's p orbital along the axis of Vzz holds 0.44 electrons, and the two across it 0.44 each on average. These counts move charge from anions to cations, so they compare only between sites with like neighbours, and to about 0.03 electron. So small an imbalance says little about the gradient.", "Where the asymmetry is near 1, Vzz's sign and axis say little."]}, "run_times": {"this_property": ["r²SCAN single point with electric field gradients (6 atoms, 540 k-points): 5 s on 4 vCPUs (AMD EPYC).", "r²SCAN single point (6 atoms, 540 k-points): 5 s on 4 vCPUs (AMD EPYC).", "Together these used 40 vCPU-seconds."]}}